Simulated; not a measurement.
{"formula": "La3P2Te", "space_group": "Immm", "property": "orbital make-up of the electronic states", "method": {"name": "r²SCAN+rVV10, with Löwdin's projections of the states", "program": "our DFT code", "known_error": "In our tests on 61 crystals, our DFT code and VASP agreed within 0.05 eV on a centre and 1 point on a share nine times in ten, but another choice of orbitals often changes a share by 10 to 60% of itself, and typically moves a centre by 0.1 eV, or by 0.3 for an early metal's d and 0.7 for a metal's p."}, "notes": ["Our DFT code projects the states on free atoms' orbitals, made orthogonal by Löwdin's method, and our own script averages over energy, so counts and shares are approximate.", "A shell's centre is the mean energy of the middle 80% of its filled states, over all its element's atoms, and its marks are the means around their 10% and 90% points. Its count includes its share of the bonds, so a formally empty shell has one too.", "Energies are from the Fermi level, and states are counted down to −12 eV, or −17 for La 5d, P 3p, Te 5s and Te 5p. A shell may have gaps between its marks, so its centre is a mean and needn't be a level. Weight in a distant band can pull a mark far out, and the centre too.", "Densities of states are of both spins, and are converged to about 5%, except beside narrow peaks and in dips. Those at the Fermi level are averaged over about 0.1 eV, so beside a steep edge they take in its tail.", "The rest of the states lies in shells that aren't named, such as most elements' outer s, or in no orbital, as between the atoms. Most metals' empty p shells aren't projected on, so their neighbours' counts and shares take in part of that weight.", "The d shell of La is wide enough to take in part of the neighbours' states, so its weight in the filled states and at the Fermi level can be too high.", "The f shell of La is empty in the free atom, so its count is mixed in from other states, and its weight in the filled states and at the Fermi level depends much on the projection.", "These states are calculated without spin–orbit coupling, which would split Te 5p."], "structure": {"cell": {"a": 4.329, "b": 6.216, "c": 13.183}, "sites": [["La", "2a", 0, 0, 0], ["La", "4i", 0, 0, 0.3164], ["P", "4j", 0.5, 0, 0.1634], ["Te", "2d", 0.5, 0, 0.5]], "relaxed_in": "r²SCAN+rVV10", "starting_structure": "a guess, made by putting other elements into a known structure and scaling its cell"}, "values": {"filled_shells": {"La 5d": {"electrons_per_atom": 2.0, "centre_eV": null, "lower_mark_eV": null, "upper_mark_eV": -0.8}, "La 4f": {"electrons_per_atom": 0.2, "centre_eV": -2.25, "lower_mark_eV": -5.2, "upper_mark_eV": -0.6}, "P 3p": {"electrons_per_atom": 3.8, "centre_eV": -2.44, "lower_mark_eV": -3.3, "upper_mark_eV": -1.9}, "Te 5s": {"electrons_per_atom": 1.5, "centre_eV": -11.91, "lower_mark_eV": -12.1, "upper_mark_eV": -11.5}, "Te 5p": {"electrons_per_atom": 4.3, "centre_eV": -3.68, "lower_mark_eV": -4.4, "upper_mark_eV": -2.5}}, "states_at_the_fermi_level_per_eV_per_atom": 0.32, "mean_states_per_eV_per_atom_in_ranges_from_the_fermi_level": {"−1.5 to 0 eV": 0.11, "−0.3 to 0 eV": 0.27, "0 to 0.3 eV": 0.38, "0 to 1.5 eV": 0.69}, "shares_at_the_fermi_level_percent": {"La 5d": 76, "La 4f": 11, "P 3p": 7, "Te 5p": 3, "the rest": 4}, "states_at_the_fermi_level_per_eV_per_atom_of_its_element": {"La 5d": 0.49, "La 4f": 0.068, "P 3p": 0.063, "Te 5s": 0.002, "Te 5p": 0.057}}, "ground_state": {"method": "r²SCAN+rVV10", "program": "our DFT code", "energy_above_hull_meV_per_atom": 40, "magnetic_order": "none"}, "notes_on_the_results": {"notes": ["Part of La 5d lies far down, among the s bands, which pull its lower mark down to −8.4 eV, and can pull its centre too, which comes out at −3.07 eV, so neither is given as a value.", "Within 1.5 eV of the Fermi level the density of states, per eV and atom and averaged over about 0.1 eV, is highest (1.28) at the upper end of that range. Unaveraged, it is under 0.002, as in a gap or a very light band, from about −1.44 to −1.04 eV.", "The remaining notes are on the crystal's structure and ground state.", "The crystal lies 40 meV per atom above another structure of this formula, one from OQMD in space group P-3m1."]}, "run_times": {"this_property": ["Our DFT code, r²SCAN+rVV10 single point with density of states (6 atoms, 9×9×9 k-mesh, 16×16×16 k-mesh for the density of states): 26 s on 16 vCPUs (AMD EPYC)."]}}